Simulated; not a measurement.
{"formula": "Sr3Cu2In4", "space_group": "C2/m", "property": "orbital make-up of the electronic states", "method": {"name": "r²SCAN, with Löwdin's projections of the states", "program": "our DFT code", "known_error": "In our tests on 61 crystals, our DFT code and VASP agreed within 0.05 eV on a centre and 1 point on a share nine times in ten, but another choice of orbitals often changes a share by 10 to 60% of itself, and typically moves a centre by 0.1 eV, or by 0.3 for an early metal's d and 0.7 for a metal's p."}, "notes": ["Our DFT code projects the states on free atoms' orbitals, made orthogonal by Löwdin's method, and our own script averages over energy, so counts and shares are approximate.", "A shell's centre is the mean energy of the middle 80% of its filled states, over all its element's atoms, and its marks are the means around their 10% and 90% points. Its count includes its share of the bonds, so a formally empty shell has one too.", "Energies are from the Fermi level, and states are counted down to −12 eV, or −17 for In 5s and In 5p. A shell may have gaps between its marks, so its centre is a mean and needn't be a level. Weight in a distant band can pull a mark far out, and the centre too.", "Densities of states are of both spins, and are converged to about 5%, except beside narrow peaks and in dips. Those at the Fermi level are averaged over about 0.1 eV, so beside a steep edge they take in its tail.", "The rest of the states lies in shells that aren't named, such as most elements' outer s, or in no orbital, as between the atoms. Most metals' empty p shells aren't projected on, so their neighbours' counts and shares take in part of that weight.", "The empty d shell of Sr is projected on for the shares, and not for the counts.", "The d shell of Sr is wide enough to take in part of the neighbours' states, so its weight at the Fermi level can be too high.", "These states are calculated without spin–orbit coupling, which would split In 5p."], "values": {"filled_shells": {"Cu 3d": {"electrons_per_atom": 9.8, "centre_eV": -2.54, "lower_mark_eV": -2.8, "upper_mark_eV": -2.2}, "In 5s": {"electrons_per_atom": 1.4, "centre_eV": -5.31, "lower_mark_eV": -7.0, "upper_mark_eV": -1.9}, "In 5p": {"electrons_per_atom": 2.7, "centre_eV": -1.66, "lower_mark_eV": -4.8, "upper_mark_eV": -0.3}}, "states_at_the_fermi_level_per_eV_per_atom": 0.47, "mean_states_per_eV_per_atom_in_ranges_from_the_fermi_level": {"−1.5 to 0 eV": 0.59, "−0.3 to 0 eV": 0.6, "0 to 0.3 eV": 0.36, "0 to 1.5 eV": 0.37}, "shares_at_the_fermi_level_percent": {"In 5p": 57, "Sr 4d": 30, "Cu 3d": 4, "In 5s": 3, "the rest": 6}, "states_at_the_fermi_level_per_eV_per_atom_of_its_element": {"Sr 4d": 0.43, "Cu 3d": 0.095, "In 5s": 0.027, "In 5p": 0.61}}, "structure": {"cell": {"a": 11.648, "b": 4.754, "c": 9.454, "beta": 110.64}, "sites": [["Sr", "2a", 0, 0, 0], ["Sr", "4i", 0.3195, 0, 0.3604], ["Cu", "4i", 0.4044, 0, 0.7334], ["In", "4i", 0.0238, 0, 0.3542], ["In", "4i", 0.2611, 0, 0.9125]], "relaxed_in": "r²SCAN", "starting_structure": "a calculated one from the Alexandria database"}, "ground_state": {"method": "r²SCAN", "program": "our DFT code", "energy_above_hull_meV_per_atom": 66, "magnetic_order": "none"}, "notes_on_the_results": {"notes": ["Within 1.5 eV of the Fermi level the density of states, per eV and atom and averaged over about 0.1 eV, is highest (0.83) at −0.50 eV. It stays above half of that from −1.23 to +0.08 eV. Within 1.5 eV of the Fermi level it is lowest (0.27) at +0.40 eV."]}, "run_times": {"this_property": ["Our DFT code, r²SCAN single point with density of states, 2 runs (9 atoms, 256 k-points, 1,800-point k-mesh for the density of states): 56 to 70 s each on 16 vCPUs (AMD EPYC).", "Of these, the runs added for the analysis of the shells (methods run: r²SCAN) used 19 vCPU-minutes.", "Of these, the runs added for the analysis of the Fermi level (methods run: r²SCAN) used 15 vCPU-minutes.", "A calculation may also rest on runs that weren't added for it."]}}